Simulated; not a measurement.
{"formula": "C28H34Cl4Cu2N4O2", "space_group": "P1", "property": "refractive index and optical absorption", "method": {"name": "r²SCAN+rVV10 by independent particles, moved to HSE06's gap, without excitons, local fields, phonons or spin–orbit coupling", "program": "dft", "known_error": "We have no test on magnets, and in our tests on 54 other crystals with direct gaps over 1.2 eV, it missed the refractive index measured below the gap by 3% on average."}, "notes": ["In a magnet one shift for all transitions is crude, and those within an ion's own shell, which colour many such crystals, are missing. Local fields, which are strong in a molecule or a molecular ion, would lower the index most along its bonds, and can halve the birefringence, though they hardly changed a carbonate's.", "The onsets share the error of HSE06's gap. In our tests on nine magnetic oxides of copper, HSE06's gap was always wider than the measured one, by 1.4 eV on average.", "The remaining notes are on the crystal's structure and ground state.", "r²SCAN binds monovalent Cu in oxides too weakly against divalent Cu and the metal, by about 0.1 eV for each Cu atom in our test against measurement. So it makes Cu₂O unstable against CuO and Cu, though the real one is stable. r²SCAN binds monovalent Cu in halides too weakly against divalent Cu and the metal, by 0.3 to 0.5 eV for each Cu atom in our tests against measurement. So it makes the real CuCl, CuBr and CuI unstable, and halides with less Cu too stable.", "Without a U, the gap in r²SCAN+rVV10 of a compound with moments on an open d shell can be several times too narrow.", "r²SCAN+rVV10 can choose the wrong magnetic order, or give one to a crystal that really has none."], "structure": {"cell": {"a": 5.588, "b": 6.86, "c": 19.121, "alpha": 90.64, "beta": 93.79, "gamma": 104.31}, "sites": [["N", "1a", -0.0056, -0.0072, 0.0007], ["N", "1a", 0.0104, 0.0779, 0.1342], ["N", "1a", 0.6369, 0.9129, 0.2185], ["N", "1a", 0.6629, 0.9752, 0.3529], ["H", "1a", 0.0548, 0.6394, 0.5514], ["H", "1a", 0.0539, 0.4913, 0.67], ["H", "1a", 0.043, 0.2342, 0.68], ["H", "1a", 0.1707, 0.0353, 0.9094], ["H", "1a", 0.2005, 0.2344, 0.221], ["H", "1a", 0.1525, 0.0201, 0.6191], ["H", "1a", 0.2219, 0.2893, 0.3318], ["H", "1a", 0.201, 0.9595, 0.531], ["H", "1a", 0.2225, 0.6981, 0.8795], ["H", "1a", 0.296, 0.4975, 0.7728], ["H", "1a", 0.3252, 0.4866, 0.4646], ["H", "1a", 0.3054, 0.4766, 0.9031], ["H", "1a", 0.3327, 0.9966, 0.7561], ["H", "1a", 0.4065, 0.3695, 0.5888], ["H", "1a", 0.4562, 0.28, 0.4632], ["H", "1a", 0.4284, 0.7753, 0.6659], ["H", "1a", 0.4226, 0.7014, 0.0226], ["H", "1a", 0.4459, 0.7579, 0.1317], ["H", "1a", 0.4716, 1.0163, 0.843], ["H", "1a", 0.5034, 0.8973, 0.4454], ["H", "1a", 0.6628, 0.6459, 0.6803], ["H", "1a", 0.6463, 0.1221, 0.7738], ["H", "1a", 0.7559, 0.5724, 0.3207], ["H", "1a", 0.5991, 0.481, 0.2536], ["H", "1a", 0.7452, 0.4784, 0.7621], ["H", "1a", 0.7406, 0.4539, 0.8548], ["H", "1a", 0.7412, 0.9109, 0.6775], ["H", "1a", 0.7146, 0.0131, 0.563], ["H", "1a", 0.7392, 0.5187, 0.554], ["H", "1a", 0.7671, 0.3098, 0.6597], ["H", "1a", 0.8987, 0.4899, 0.4793], ["H", "1a", 0.9969, 0.839, 0.7969], ["H", "1a", 1.0528, 0.4997, 0.0963], ["H", "1a", 0.8951, 0.4065, 0.0296], ["Cu", "1a", 0.2527, 0.1903, 0.0615], ["Cu", "1a", 0.3989, 0.789, 0.2903], ["C", "1a", -0.0092, 0.3254, 0.5712], ["C", "1a", 0.0315, 0.1275, 0.2018], ["C", "1a", 0.0657, 0.2036, 0.3583], ["C", "1a", 0.0721, 0.2106, 0.4309], ["C", "1a", 0.1387, 0.0638, 0.5647], ["C", "1a", 0.2469, 0.2911, 0.5544], ["C", "1a", 0.291, 0.3268, 0.4769], ["C", "1a", 0.3735, 0.6225, 0.8795], ["C", "1a", 0.4476, 0.5957, 0.8052], ["C", "1a", 0.5012, 0.9929, 0.7881], ["C", "1a", 0.5902, 0.7437, 0.9248], ["C", "1a", 0.5808, 0.801, 0.7736], ["C", "1a", 0.5859, 0.7742, -0.0037], ["C", "1a", 0.6053, 0.7805, 0.6951], ["C", "1a", 0.615, 0.8647, 0.1508], ["C", "1a", 0.6666, 0.9858, 0.4226], ["C", "1a", 0.7029, 0.5433, 0.8105], ["C", "1a", 0.7915, 0.8992, 0.0329], ["C", "1a", 0.8172, 0.7744, 0.8172], ["C", "1a", 0.8074, 0.8314, 0.8925], ["C", "1a", 0.8034, 0.9464, 0.1075], ["C", "1a", 0.8441, 0.0441, 0.2453], ["C", "1a", 0.8601, 0.081, 0.3209], ["C", "1a", 0.8668, 0.0998, 0.4636], ["C", "1a", 0.8823, 0.1035, 0.5417], ["C", "1a", 0.9146, 0.5008, 0.5364], ["C", "1a", 0.9633, 0.3395, 0.6497], ["C", "1a", 1.0016, 0.9581, 0.9322], ["O", "1a", 0.0667, 0.4558, 0.0485], ["O", "1a", 0.5846, 0.5238, 0.3015], ["Cl", "1a", 0.099, 0.6344, 0.2094], ["Cl", "1a", 0.1294, 0.7158, 0.3754], ["Cl", "1a", 0.5275, 0.2518, 0.9771], ["Cl", "1a", 0.5491, 0.3567, 0.1412]], "relaxed_in": "r²SCAN+rVV10", "starting_structure": "a measured one from the Crystallography Open Database"}, "values": {"refractive_index_at_long_wavelengths": 1.8, "electronic_permittivity": 3.24, "refractive_index_at_589_nm": 1.87, "refractive_index_at_589_nm_by_polarisation": {"at 25° from b": 1.59, "at 37° from a": 1.88, "at 17° from c": 2.1}, "birefringence_at_long_wavelengths": 0.403, "birefringence_at_589_nm": 0.508, "abbe_number": 12, "onset_of_direct_absorption_at_1_per_μm_eV": 2.88, "onset_above_band_gap_eV": 0.02, "onset_of_direct_absorption_at_10_per_μm_eV": 3.66, "direct_absorption_at_589_nm_per_μm": 0, "efficiency_of_an_ideal_solar_cell_0.5_μm_thick_by_direct_absorption_percent": 3.6}, "ground_state": {"method": "r²SCAN+rVV10", "program": "dft", "energy_above_hull_meV_per_atom": 190, "magnetic_order": "ferrimagnetic"}, "notes_on_the_results": {"notes": ["Every transition is moved up by 1.35 eV, which makes the least direct gap 2.88 eV, as in HSE06. The band gap in HSE06 is 2.86 eV, and without phonons nothing is absorbed between the two.", "The transition across r²SCAN+rVV10's least direct gap, at Γ, is weak: its Kane energy 2|p|²/m is 0.03 eV, as a mean over polarisations. The first transition at that point whose mean Kane energy is 1 eV or more lies 0.84 eV higher.", "Some polarisation reaches 1 per μm at 2.88 eV, and at 3.52 eV all of them do, a spread of 0.64 eV. The first polarisation lies at 52° from a and the last at 21° from b, 88° apart. In between, the strongest absorption falls back to 0.01 per μm, at 3.06 eV.", "Up to 10 eV, the mean ε₂, smoothed by 0.1 eV, has peaks of 3.2 at 3.8 eV, 2.1 at 5.4 eV and 1.2 at 6.7 eV.", "Sunlight (AM1.5G) offers 2.7 mA/cm² above the band gap of 2.86 eV, of which a film 500 nm thick on a mirror, with no reflection at its front, absorbs 1.6. With only the radiative loss of a perfect absorber with that gap, a film's efficiency would be 3.6%.", "The remaining notes are on the crystal's structure and ground state.", "Its volume ends 6% smaller than in the measured structure from which it began. The calculation leaves out thermal and zero-point expansion.", "Its opposed Cu moments are equal, as in an antiferromagnet, and it counts as ferrimagnetic only because no symmetry relates their sites."]}, "run_times": {"this_property": ["HSE06 single point with band energies (74 atoms, 12 k-points, bands at 8 k-points, spin-polarised): 2.6 min on 32 vCPUs (Intel Xeon).", "r²SCAN+rVV10 single point with independent-particle optics (74 atoms, 60 k-points, 30-point k-mesh for the optics, 296 bands, k·p interpolation between the k-points, spin-polarised): 6.7 min on 16 vCPUs (Intel Xeon).", "r²SCAN+rVV10 single point with independent-particle optics (74 atoms, 60 k-points, 1 k-point for the optics, 95 empty bands, spin-polarised): 6.2 min on 16 vCPUs (Intel Xeon).", "Together these used 4.8 vCPU-hours."]}}